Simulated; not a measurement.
{"formula": "ScCuAuAl", "space_group": "F-43m", "property": "plasma frequency and Fermi velocity", "method": {"name": "r²SCAN", "program": "The DFT code and BoltzTraP2 26.3.1", "known_error": "In our tests on 28 metals, its plasma frequencies missed the measured ones by 13% in the median and were mostly too high, most of all in the magnets Fe and FeSn, at 1.7 and 2.6 times the measured."}, "notes": ["BoltzTraP2 interpolated the bands from 120 irreducible k-points. The sums over the Fermi surface are at 300 K, without spin–orbit coupling. The plasma frequency is Drude's, unscreened. All electrons are taken to have one mean free path λ, which isn't calculated. Correlations that make electrons heavier are left out."], "structure": {"cell": {"a": 6.369}, "sites": [["Sc", "4a", 0, 0, 0], ["Cu", "4c", 0.25, 0.25, 0.25], ["Au", "4d", 0.75, 0.75, 0.75], ["Al", "4b", 0.5, 0.5, 0.5]], "relaxed_in": "r²SCAN", "starting_structure": "a calculated one from the Alexandria database"}, "values": {"plasma_frequency_eV": 5.16, "rms_fermi_velocity_1e5_m_per_s": 6.72, "resistivity_times_mean_free_path_1e-16_ohm_m2": 12.9}, "ground_state": {"method": "r²SCAN", "program": "dft", "energy_above_hull_meV_per_atom": 48, "magnetic_order": "none"}, "notes_on_the_results": {"notes": ["On their own k-mesh, these sums have 0.36 states per eV and atom at the Fermi level."]}, "run_times": {"this_property": ["r²SCAN single point with band energies, 3 runs (4 atoms, 9×9×9 k-mesh): from 8 s (bands at 47 k-points) to 15 s (bands at 320 k-points) on 4 vCPUs (AMD EPYC), summing to 33 s.", "BoltzTraP2, band interpolation and Boltzmann transport, 2 runs (4 atoms, 3 bands): 8 s (47 irreducible k-points) and 11 s (120 irreducible k-points) on 4 vCPUs (AMD EPYC).", "Together these used 3.5 vCPU-minutes."]}}